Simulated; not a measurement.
{"formula": "La5Pb3Se", "space_group": "P6_3/mcm", "property": "electric field gradients and quadrupole couplings", "method": {"name": "r²SCAN", "program": "dft", "known_error": "In our tests on 74 crystals, none a known magnet or with a U, 83 quadrupole couplings lay typically 10% from the measured ones, but small ones can be far off, and in four salts with nearly degenerate d orbitals Fe's Mössbauer splittings were mostly 1.6 to 3 times too large."}, "notes": ["The gradients are for atoms at rest. Vzz is the tensor's principal value of largest size. A coupling is the size of eQVzz/h, for the isotope's tabulated quadrupole moment Q (Stone, IAEA, INDC(NDS)-0833, 2021). A site's number counts its element's sites in the structure's order.", "Spin–orbit coupling is left out, which can move the gradients at and beside Pb. In our tests it moved some heavy elements' by next to nothing, and Bi's in Bi₂Se₃ by over half.", "We haven't compared a gradient at Pb with measurement, so the known error doesn't cover it.", "The gradients are those of the magnetic state, whose order, uneven filling of the orbitals or slight distortion can give a site a gradient or an asymmetry that the structure's symmetry forbids. Where it makes a site's atoms differ, the largest is given. An NQR line leaves out the hyperfine field of that order, which would split it."], "caution": "Some of these results are doubtful; see the notes after them.", "values": {"sites": {"La1": {"Vzz_1e21_V_per_m2": 2.9, "asymmetry": 0.0, "Vzz_axis": "along c (towards a neighbouring La)", "isotope": "139La", "quadrupole_coupling_size_MHz": 14.4, "highest_NQR_line_MHz": 3.09}, "La2": {"Vzz_1e21_V_per_m2": 6.19, "asymmetry": 0.48, "Vzz_axis": "along c", "isotope": "139La", "quadrupole_coupling_size_MHz": 30.8, "highest_NQR_line_MHz": 6.45}, "Pb": {"Vzz_1e21_V_per_m2": 22.7, "asymmetry": 0.06}, "Se": {"Vzz_1e21_V_per_m2": -2.42, "asymmetry": 0.0}}}, "structure": {"cell": {"a": 9.716, "c": 7.237}, "sites": [["La", "4d", "1/3", "2/3", 0], ["La", "6g", 0.2504, 0, 0.25], ["Pb", "6g", 0.6059, 0, 0.25], ["Se", "2b", 0, 0, 0]], "relaxed_in": "r²SCAN", "starting_structure": "a calculated one from the Materials Project"}, "ground_state": {"method": "r²SCAN", "program": "dft", "energy_above_hull_meV_per_atom": 0, "magnetic_order": "ferromagnetic"}, "notes_on_the_results": {"notes": ["At Pb and Se, a coarser mesh of k-points may change the gradient by up to a quarter, or by 0.04 × 10²¹ V/m² where it is small.", "The remaining notes are on the crystal's structure and ground state.", "DFT often gives a metal weak moments that the real one lacks, so this one's may not be real."]}, "run_times": {"this_property": ["r²SCAN single point with electric field gradients, 2 runs (18 atoms, spin-polarised): 61 s (175 k-points) and 88 s (441 k-points) on 16 vCPUs (AMD EPYC)."]}}